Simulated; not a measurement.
{"formula": "BaMg2Au4Zn", "space_group": "R-3m", "property": "plasma frequency and Fermi velocity", "method": {"name": "r²SCAN", "program": "The DFT code and BoltzTraP2 26.3.1", "known_error": "In our tests on 28 metals, its plasma frequencies missed the measured ones by 13% in the median and were mostly too high, most of all in the magnets Fe and FeSn, at 1.7 and 2.6 times the measured."}, "notes": ["BoltzTraP2 interpolated the bands from 319 irreducible k-points. The sums over the Fermi surface are at 300 K, without spin–orbit coupling. The plasma frequency is Drude's, unscreened. All electrons are taken to have one mean free path λ, which isn't calculated. Correlations that make electrons heavier are left out."], "values": {"plasma_frequency_eV": 4.54, "rms_fermi_velocity_1e5_m_per_s": 6.58, "resistivity_times_mean_free_path_1e-16_ohm_m2": 17.7, "lowest_plasma_frequency_eV": 2.56, "highest_plasma_frequency_eV": 5.26, "resistivity_times_mean_free_path_along_best_axis_1e-16_ohm_m2": 13.9, "resistivity_times_mean_free_path_along_worst_axis_1e-16_ohm_m2": 38.5}, "structure": {"cell": {"a": 4.555, "c": 29.017}, "sites": [["Ba", "3a", 0, 0, 0], ["Mg", "6c", 0, 0, 0.231], ["Au", "6c", 0, 0, 0.1348], ["Au", "6c", 0, 0, 0.4085], ["Zn", "3b", 0, 0, 0.5]], "relaxed_in": "r²SCAN", "starting_structure": "a calculated one from the Alexandria database"}, "ground_state": {"method": "r²SCAN", "program": "dft", "energy_above_hull_meV_per_atom": 83, "magnetic_order": "none"}, "notes_on_the_results": {"notes": ["The plasma frequency is 5.26 eV in the ab plane and 2.56 along c, with a root mean square of 4.54. On their own k-mesh, these sums have 0.40 states per eV and atom at the Fermi level.", "The resistivity times λ is 13.9 × 10⁻¹⁶ Ω m² in the ab plane and 38.5 along c, with a harmonic mean of 17.7."]}, "run_times": {"this_property": ["r²SCAN single point with band energies (8 atoms, 338 k-points, bands at 50 k-points): 31 s on 4 vCPUs (AMD EPYC).", "r²SCAN single point with band energies, 4 runs (8 atoms, 338 k-points): from 10 s (bands at 144 k-points) to 33 s (bands at 319 k-points) on 16 vCPUs, summing to 86 s.", "BoltzTraP2, band interpolation and Boltzmann transport, 3 runs (8 atoms, 5 bands): from 10 s (50 irreducible k-points) to 31 s (144 irreducible k-points) on 4 vCPUs, summing to 52 s.", "Together these used 28 vCPU-minutes."]}}